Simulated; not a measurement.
{"formula": "CrMnRh4Al2", "space_group": "P4/mmm", "property": "orbital make-up of the electronic states", "method": {"name": "r²SCAN, with Löwdin's projections of the states", "program": "our DFT code", "known_error": "In our tests on 61 crystals, our DFT code and VASP agreed within 0.05 eV on a centre and 1 point on a share nine times in ten, but another choice of orbitals often changes a share by 10 to 60% of itself, and typically moves a centre by 0.1 eV, or by 0.3 for an early metal's d and 0.7 for a metal's p."}, "notes": ["Our DFT code projects the states on free atoms' orbitals, made orthogonal by Löwdin's method, and our own script averages over energy, so counts and shares are approximate.", "A shell's centre is the mean energy of the middle 80% of its filled states, over all its element's atoms, and its marks are the means around their 10% and 90% points. Its count includes its share of the bonds, so a formally empty shell has one too.", "Energies are from the Fermi level, and states are counted down to −12 eV, or −17 for Cr 3d and Al 3p. A shell may have gaps between its marks, so its centre is a mean and needn't be a level. Weight in a distant band can pull a mark far out, and the centre too.", "Densities of states are of both spins, and are converged to about 5%, except beside narrow peaks and in dips. Those at the Fermi level are averaged over about 0.1 eV, so beside a steep edge they take in its tail.", "The rest of the states lies in shells that aren't named, such as most elements' outer s, or in no orbital, as between the atoms. Most metals' empty p shells aren't projected on, so their neighbours' counts and shares take in part of that weight.", "The remaining notes are on the crystal's structure and ground state.", "r²SCAN puts the magnetic metals Cr, Fe and Co too low in energy beside many of their compounds, so one that has been made can seem unstable, most of all where that element is among its competing phases.", "r²SCAN can give a metal moments that are too large, or that the real one lacks, and can choose the wrong order."], "caution": "The crystal's structure or ground state is in some doubt; see the notes after the results.", "values": {"filled_shells": {"Cr 3d": {"electrons_per_atom": 4.8, "centre_eV": -2.33, "lower_mark_eV": -4.9, "upper_mark_eV": -0.6}, "Mn 3d": {"electrons_per_atom": 5.5, "centre_eV": -2.85, "lower_mark_eV": -4.9, "upper_mark_eV": -1.0}, "Rh 4d": {"electrons_per_atom": 8.4, "centre_eV": -3.03, "lower_mark_eV": -5.0, "upper_mark_eV": -1.2}, "Al 3p": {"electrons_per_atom": 2.2, "centre_eV": -3.89, "lower_mark_eV": -6.1, "upper_mark_eV": -1.1}}, "states_at_the_fermi_level_per_eV_per_atom": 0.34, "mean_states_per_eV_per_atom_in_ranges_from_the_fermi_level": {"−1.5 to 0 eV": 0.7, "−0.3 to 0 eV": 0.33, "0 to 0.3 eV": 0.49, "0 to 1.5 eV": 0.5}, "shares_at_the_fermi_level_percent": {"Rh 4d": 62, "Cr 3d": 24, "Al 3p": 6, "Mn 3d": 4, "the rest": 4}, "states_at_the_fermi_level_per_eV_per_atom_of_its_element": {"Cr 3d": 0.67, "Mn 3d": 0.12, "Rh 4d": 0.42, "Al 3p": 0.081}}, "structure": {"cell": {"a": 4.24, "c": 6.026}, "sites": [["Cr", "1a", 0, 0, 0], ["Mn", "1d", 0.5, 0.5, 0.5], ["Rh", "4i", 0, 0.5, 0.2461], ["Al", "1b", 0, 0, 0.5], ["Al", "1c", 0.5, 0.5, 0]], "relaxed_in": "r²SCAN", "starting_structure": "a calculated one from the Open Quantum Materials Database"}, "ground_state": {"method": "r²SCAN", "program": "our DFT code", "energy_above_hull_meV_per_atom": 9, "magnetic_order": "antiferromagnetic"}, "notes_on_the_results": {"notes": ["Within 1.5 eV of the Fermi level the density of states, per eV and atom and averaged over about 0.1 eV, is highest (1.38) at the lower end of that range. Within 1.5 eV of the Fermi level it is lowest (0.30) at −0.20 eV.", "The remaining notes are on the crystal's structure and ground state.", "In its magnetic order, a distortion shifts atoms by up to 0.02 Å, which is averaged out in the structure that is given."]}, "run_times": {"this_property": ["Our DFT code, r²SCAN single point with density of states (32 atoms, 108 k-points, 726-point k-mesh for the density of states, spin-polarised): 99 s on 16 vCPUs (AMD EPYC)."]}}